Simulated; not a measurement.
{"formula": "Y2PtAuAl4", "space_group": "Amm2", "property": "Mössbauer parameters", "of": {"nucleus": "197Au"}, "method": {"name": "r²SCAN", "program": "dft", "known_error": "Those of linear gold(I) were 11 to 38% too small, and those of square-planar gold(III) up to 1.9 mm/s off, most of all where the measured one is near zero."}, "notes": ["Spin–orbit coupling is left out, which can move the gradients at and beside Pt and Au. In our tests it moved some heavy elements' by next to nothing, and Bi's in Bi₂Se₃ by over half.", "The line was fitted to shifts from −1.47 to +2.45 mm/s, so one outside that range may be further off."], "structure": {"cell": {"a": 6.857, "b": 4.329, "c": 10.29}, "sites": [["Y", "2a", 0, 0, 0], ["Y", "2b", 0.5, 0, 0.1487], ["Pt", "2a", 0, 0, 0.2826], ["Au", "2b", 0.5, 0, 0.8643], ["Al", "4c", 0.1925, 0, 0.7131], ["Al", "4c", 0.2992, 0, 0.4338]], "relaxed_in": "r²SCAN", "starting_structure": "a calculated one from the Open Quantum Materials Database"}, "values": {"sites": {"Au": {"isomer_shift_mm_per_s": null, "quadrupole_splitting_mm_per_s": 1.38, "Vzz_1e21_V_per_m2": 12.8, "asymmetry": 0.26, "Vzz_axis": "along a"}}}, "ground_state": {"method": "r²SCAN", "program": "dft", "energy_above_hull_meV_per_atom": 9, "magnetic_order": "none"}, "notes_on_the_results": {"notes": ["The parameters are for atoms at rest. Velocities are for the γ ray of 77.3 keV. The splitting has the sign of eQVzz, for the ground level's tabulated quadrupole moment Q of +547 mb (Stone, IAEA, INDC(NDS)-0833, 2021).", "At Au the isomer shift comes out as +4.96 mm/s.", "By Löwdin's projections in the DFT code, Au's d orbitals hold 9.48 electrons, and dxy + dx²−y² − (dxz + dyz)/2 − dz² is +0.01, with z along the axis of Vzz. These counts move charge from anions to cations, so they compare only between sites with like neighbours, and to about 0.03 electron. A positive imbalance makes Vzz more positive, but uneven p orbitals, which aren't counted, often outweigh it.", "The isomer shift is against a source in Pt, from the density at the nucleus by a straight line that is fitted to the measured shifts of 12 sites. It misses those by nearly a fifth of their range, so the shift isn't given as a value."]}, "run_times": {"this_property": ["r²SCAN single point with electric field gradients (8 atoms, 2,700 k-points): 2.4 min on 4 vCPUs (Intel Xeon).", "r²SCAN single point with electric field gradients on a coarser k-mesh as a check (8 atoms, 1,344 k-points): 1.9 min on 4 vCPUs (Intel Xeon).", "r²SCAN single point (8 atoms, 576 k-points): 27 s on 4 vCPUs (AMD EPYC).", "Together these used 19 vCPU-minutes."]}}